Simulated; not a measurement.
{"material": "amorphous Al₀.₅Si₀.₅O₀.₃₉N₀.₉₁ on Si", "family": "amorphous insulators on silicon, germanium and other cubic channels", "design": {"channel": "Si", "host": "Si", "guest": "Al", "share": 0.5, "nitrogen": 0.7}, "what": "one periodic stack of amorphous Al₀.₅Si₀.₅O₀.₃₉N₀.₉₁ and Si(001), with two interfaces", "formula": "Al34N70O30Si122", "method": "A stack is periodic, with two abrupt interfaces on Si(001), and has no native oxide, interlayer, hydrogen or fixed charge. The insulator has just enough extra anions to take the electrons of the faces' cut bonds. The insulator was melted and quenched between the faces by the learned potential PET-MAD, with every mass set to 25 u, under restraints that keep the channel whole, its back bonds free of anions, the anions apart and the film unpolarised. Then r²SCAN relaxed it for up to about eight steps at one k-point, with the channel's inner planes held, and lined up the two sides by the potentials at their atoms. The insulator's edges are medians over 6 cells of the glass alone, which PET-MAD quenched and r²SCAN relaxed. They are from PBE0 with 1/ε∞ of exact exchange, in one snapshot of PET-MAD's zero-point and 300 K vibrations. The channel's edges are HSE06's at r²SCAN's lattice, with the valence edge raised as spin–orbit coupling raises r²SCAN's. The code is our DFT code, but for the channel's lattice and spin–orbit shift and the glass's ε∞, which are VASP's.", "check_against_measurements": {"summary": "This method failed its check, against internal photoemission from one group on 12 channels and photoemission from seven groups on silicon. Between channels, a change in the insulator's conduction edge over the channel's valence edge was 0.68 eV off (root mean square), where 0.5 was allowed and predicting no change gives 0.70. A change of insulator was 0.69 eV off for electrons, against 0.64, and 0.87 for holes, against 0.92. Without silica, both were about twice as far off as predicting no change. Against internal photoemission, the conduction edges of insulators other than silica lay 0.5 eV too low on silicon, on average, and 0.5 eV too high on germanium. Barriers for holes were 0.7 eV too high on average, and Al₂O₃'s and HfO₂'s on silicon 0.9 to 2.3 eV too high. Nine of the alloy channels weren't compared, SiGe among them. The channel's gap, which the barrier for electrons subtracts, is unchecked, as are the density, the permittivity and the bonds.", "properties": {}}, "caveats": ["The potential feels no long-range field, and it sets where the ions near the interface end up, and so the interface's dipole. Melting eight pairs again in r²SCAN moved their mean barriers by up to 0.7 eV, and the standard errors leave that out.", "A stack has a gap if r²SCAN gives it over 0.3 eV at its one k-point. The others are averaged in, and the mean is unsound if they are the majority.", "By our own rule, a cell is partly crystallised if its cations' strongest Bragg peak is over half a perfect crystal's. Glassy ones have 0.15 to 0.4 of it, and some lie between.", "The hybrid's gaps of these glasses can miss those of real films by about 2 eV either way. Silica's is 9.9 eV against a measured 8.9 (Afanas'ev and Stesmans, 2000)."], "against_photoemission": "This very pair wasn't compared. In the check's AlN on Si, the insulator's conduction edge over the channel's valence edge is 1.70 eV below one group's measured value, and the barrier for holes is 0.53 eV below what follows from that group's gap of the insulator. Nitrogen moves the valence edge, and this design may miss by another amount.", "this_stack": {"electron_barrier_ev": 1.47, "hole_barrier_ev": 2.323, "r2scan_gap_at_one_k_point_ev": 0.442}, "mean_of_all_stacks": {"electron_barrier_ev": 1.437, "hole_barrier_ev": 2.355, "percent_with_a_gap": 50.0}, "partly_crystallised": false, "strongest_bragg_peak_of_the_cations": 0.166, "mean_atom_of_the_channel_faces": {"bonds_to_insulator_anions": 1.938, "bonds_to_insulator_cations": 0.5, "bonds_along_the_face": 0.0, "share_with_under_four_bonds": 0.062}, "largest_force_left_ev_angstrom": 0.045, "quench_ps": 13.8, "structure_from_learned_potential": {"lattice_angstrom": [[10.88, 0.0, 0.0], [0.0, 10.88, 0.0], [0.0, 0.0, 32.309]], "sites_fractional": [["Si", 0.98, 0.9784, 0.4179], ["Si", 0.2823, 0.2783, 0.4261], ["Si", 0.0116, 0.5135, 0.4218], ["Si", 0.2308, 0.7225, 0.4165], ["Si", 0.5284, 0.0396, 0.4201], ["Si", 0.744, 0.2398, 0.4194], ["Si", 0.4954, 0.4819, 0.4264], ["Si", 0.7495, 0.7928, 0.4336], ["Si", 0.1326, 0.3793, 0.3804], ["Si", 0.3778, 0.1364, 0.3791], ["Si", 0.1246, 0.8706, 0.3768], ["Si", 0.3861, 0.6211, 0.3804], ["Si", 0.6304, 0.38, 0.3788], ["Si", 0.8786, 0.1262, 0.3764], ["Si", 0.6283, 0.8859, 0.3801], ["Si", 0.8645, 0.6363, 0.3855], ["Si", 0.0071, 0.2535, 0.3375], ["Si", 0.2521, 0.0041, 0.338], ["Si", 0.993, 0.747, 0.3375], ["Si", 0.2553, 0.5022, 0.3371], ["Si", 0.5034, 0.2563, 0.3365], ["Si", 0.7523, 0.0018, 0.3358], ["Si", 0.505, 0.7536, 0.3387], ["Si", 0.7532, 0.5079, 0.3386], ["Si", 0.125, 0.125, 0.2946], ["Si", 0.375, 0.375, 0.2946], ["Si", 0.125, 0.625, 0.2946], ["Si", 0.375, 0.875, 0.2946], ["Si", 0.625, 0.125, 0.2946], ["Si", 0.875, 0.375, 0.2946], ["Si", 0.625, 0.625, 0.2946], ["Si", 0.875, 0.875, 0.2946], ["Si", 0.0, 0.0, 0.2525], ["Si", 0.25, 0.25, 0.2525], ["Si", 0.0, 0.5, 0.2525], ["Si", 0.25, 0.75, 0.2525], ["Si", 0.5, 0.0, 0.2525], ["Si", 0.75, 0.25, 0.2525], ["Si", 0.5, 0.5, 0.2525], ["Si", 0.75, 0.75, 0.2525], ["Si", 0.125, 0.375, 0.2105], ["Si", 0.375, 0.125, 0.2105], ["Si", 0.125, 0.875, 0.2105], ["Si", 0.375, 0.625, 0.2105], ["Si", 0.625, 0.375, 0.2105], ["Si", 0.875, 0.125, 0.2105], ["Si", 0.625, 0.875, 0.2105], ["Si", 0.875, 0.625, 0.2105], ["Si", 0.0, 0.25, 0.1684], ["Si", 0.25, 0.0, 0.1684], ["Si", 0.0, 0.75, 0.1684], ["Si", 0.25, 0.5, 0.1684], ["Si", 0.5, 0.25, 0.1684], ["Si", 0.75, 0.0, 0.1684], ["Si", 0.5, 0.75, 0.1684], ["Si", 0.75, 0.5, 0.1684], ["Si", 0.125, 0.125, 0.1263], ["Si", 0.375, 0.375, 0.1263], ["Si", 0.125, 0.625, 0.1263], ["Si", 0.375, 0.875, 0.1263], ["Si", 0.625, 0.125, 0.1263], ["Si", 0.875, 0.375, 0.1263], ["Si", 0.625, 0.625, 0.1263], ["Si", 0.875, 0.875, 0.1263], ["Si", 0.0008, 0.0042, 0.0841], ["Si", 0.253, 0.2477, 0.0822], ["Si", 0.9983, 0.5029, 0.0839], ["Si", 0.2485, 0.7499, 0.0849], ["Si", 0.495, 0.0084, 0.0834], ["Si", 0.7506, 0.2488, 0.0842], ["Si", 0.497, 0.5067, 0.0834], ["Si", 0.7486, 0.7503, 0.083], ["Si", 0.1311, 0.3843, 0.0431], ["Si", 0.3777, 0.1296, 0.0355], ["Si", 0.127, 0.877, 0.044], ["Si", 0.3751, 0.6385, 0.0403], ["Si", 0.6231, 0.3752, 0.0442], ["Si", 0.8786, 0.1306, 0.0407], ["Si", 0.6239, 0.8858, 0.0439], ["Si", 0.8772, 0.6267, 0.0396], ["Si", 0.9898, 0.2796, 0.0018], ["Si", 0.2593, 0.9795, 0.9972], ["Si", 0.9961, 0.7671, 0.9996], ["Si", 0.2724, 0.4906, 0.9996], ["Si", 0.5022, 0.2738, 0.995], ["Si", 0.7766, 0.9775, 0.0018], ["Si", 0.4786, 0.7916, 0.0005], ["Si", 0.755, 0.4859, 0.001], ["Si", 0.5243, 0.996, 0.5823], ["O", 0.4508, 0.8232, 0.5181], ["N", 0.3249, 0.2447, 0.7353], ["Al", 0.6244, 0.3776, 0.9164], ["N", 0.9132, 0.0326, 0.8151], ["N", 0.2395, 0.9468, 0.7352], ["Al", 0.8049, 0.603, 0.5623], ["Si", 0.025, 0.4437, 0.5719], ["N", 0.223, 0.8497, 0.8925], ["O", 0.0744, 0.6466, 0.6411], ["Si", 0.4644, 0.3806, 0.497], ["O", 0.8671, 0.752, 0.8216], ["N", 0.6409, 0.9148, 0.5581], ["N", 0.154, 0.4481, 0.6021], ["O", 0.5082, 0.2868, 0.7857], ["N", 0.2798, 0.4758, 0.7655], ["N", 0.976, 0.2979, 0.812], ["Al", 0.3548, 0.3524, 0.7934], ["N", 0.3442, 0.7189, 0.8284], ["Si", 0.8479, 0.4034, 0.6429], ["N", 0.259, 0.9932, 0.5093], ["Si", 0.1422, 0.1503, 0.9279], ["O", 0.8697, 0.499, 0.8316], ["N", 0.6669, 0.7493, 0.4767], ["Al", 0.9442, 0.4503, 0.7855], ["Al", 0.3246, 0.397, 0.713], ["Al", 0.1847, 0.3202, 0.5157], ["Al", 0.7425, 0.1724, 0.7146], ["Al", 0.646, 0.6597, 0.9287], ["Si", 0.5787, 0.9677, 0.775], ["Al", 0.1263, 0.2291, 0.8322], ["Al", 0.1953, 0.1325, 0.727], ["Si", 0.3538, 0.6168, 0.7866], ["Si", 0.9565, 0.7425, 0.6411], ["O", 0.6145, 0.6721, 0.6901], ["N", 0.7072, 0.5094, 0.9488], ["Al", 0.5601, 0.3907, 0.6576], ["Si", 0.0335, 0.7959, 0.5576], ["O", 0.095, 0.1647, 0.5323], ["N", 0.9638, 0.9169, 0.9035], ["Al", 0.9754, 0.2386, 0.6848], ["Si", 0.7643, 0.1139, 0.6305], ["N", 0.4301, 0.0166, 0.7956], ["N", 0.8025, 0.2979, 0.4638], ["N", 0.2128, 0.2253, 0.4691], ["Al", 0.9024, 0.421, 0.4844], ["N", 0.6151, 0.6719, 0.8274], ["O", 0.249, 0.8958, 0.6546], ["Si", 0.3712, 0.2523, 0.8779], ["N", 0.7177, 0.4676, 0.6655], ["O", 0.4302, 0.4996, 0.8196], ["N", 0.4756, 0.911, 0.8802], ["N", 0.64, 0.6564, 0.5484], ["Si", 0.1053, 0.8744, 0.9261], ["Si", 0.9017, 0.9845, 0.4901], ["N", 0.7322, 0.2246, 0.8179], ["Al", 0.2942, 0.7831, 0.6114], ["N", 0.2171, 0.5126, 0.6882], ["Al", 0.1462, 0.6845, 0.4862], ["O", 0.5235, 0.6167, 0.8924], ["Al", 0.2551, 0.9999, 0.7913], ["N", 0.3405, 0.3813, 0.5359], ["N", 0.7969, 0.306, 0.9044], ["O", 0.7637, 0.7633, 0.9135], ["N", 0.1292, 0.1288, 0.7822], ["N", 0.9961, 0.8057, 0.7479], ["N", 0.2328, 0.6915, 0.7537], ["O", 0.7951, 0.0745, 0.5075], ["N", 0.387, 0.3831, 0.9844], ["Si", 0.7422, 0.5985, 0.6947], ["Al", 0.1121, 0.9945, 0.6497], ["N", 0.3961, 0.371, 0.4465], ["N", 0.8661, 0.8945, 0.4467], ["Si", 0.9552, 0.0421, 0.8723], ["Al", 0.4907, 0.7578, 0.8544], ["Si", 0.356, 0.8914, 0.4858], ["Al", 0.811, 0.9121, 0.5718], ["Si", 0.5041, 0.022, 0.8455], ["O", 0.4469, 0.9635, 0.454], ["N", 0.9569, 0.9253, 0.5367], ["O", 0.452, 0.4729, 0.6893], ["N", 0.2175, 0.4985, 0.9468], ["Al", 0.4727, 0.1679, 0.7408], ["N", 0.561, 0.2743, 0.5192], ["N", 0.1693, 0.0084, 0.9517], ["N", 0.7441, 0.0096, 0.9503], ["O", 0.6257, 0.0951, 0.7499], ["N", 0.1785, 0.8219, 0.574], ["Al", 0.9351, 0.632, 0.8572], ["N", 0.8837, 0.4693, 0.5941], ["N", 0.6183, 0.8328, 0.7549], ["Si", 0.3428, 0.9098, 0.695], ["O", 0.8054, 0.0785, 0.8791], ["Si", 0.5541, 0.5424, 0.846], ["N", 0.8178, 0.2447, 0.6535], ["Al", 0.0076, 0.0713, 0.5685], ["N", 0.0747, 0.1374, 0.8792], ["O", 0.0495, 0.2303, 0.9582], ["N", 0.595, 0.2474, 0.9527], ["N", 0.9874, 0.4053, 0.6688], ["N", 0.4462, 0.0305, 0.6953], ["N", 0.6336, 0.1381, 0.4395], ["N", 0.894, 0.1973, 0.7365], ["Si", 0.6684, 0.5959, 0.4986], ["Si", 0.5975, 0.7932, 0.5264], ["O", 0.4191, 0.0997, 0.5664], ["N", 0.3741, 0.8872, 0.9757], ["O", 0.4056, 0.9021, 0.5954], ["N", 0.6272, 0.407, 0.856], ["O", 0.7159, 0.0481, 0.6782], ["N", 0.0205, 0.5463, 0.7485], ["N", 0.4612, 0.3641, 0.6121], ["Si", 0.9276, 0.67, 0.7317], ["Si", 0.102, 0.499, 0.6505], ["Si", 0.5897, 0.2744, 0.8289], ["Al", 0.7209, 0.7146, 0.7887], ["Al", 0.3309, 0.4603, 0.591], ["O", 0.4265, 0.3826, 0.9008], ["N", 0.0791, 0.7427, 0.9546], ["Si", 0.9718, 0.1637, 0.7803], ["O", 0.0378, 0.686, 0.5235], ["N", 0.646, 0.9825, 0.8231], ["N", 0.8771, 0.8613, 0.985], ["Si", 0.1552, 0.0946, 0.4899], ["Al", 0.3676, 0.6109, 0.6734], ["O", 0.9518, 0.5445, 0.9092], ["O", 0.3453, 0.6251, 0.6188], ["Si", 0.1715, 0.5569, 0.7389], ["O", 0.1435, 0.051, 0.5982], ["O", 0.8848, 0.3894, 0.9852], ["N", 0.6025, 0.0916, 0.6173], ["N", 0.1019, 0.1318, 0.6815], ["Al", 0.2664, 0.9809, 0.5666], ["N", 0.1003, 0.6561, 0.8624], ["N", 0.5058, 0.1748, 0.8627], ["Si", 0.8308, 0.8825, 0.934], ["N", 0.1239, 0.6174, 0.4362], ["O", 0.4748, 0.6333, 0.7565], ["N", 0.8727, 0.6789, 0.6807], ["Si", 0.763, 0.0786, 0.8293], ["N", 0.5469, 0.5116, 0.477], ["Al", 0.3593, 0.8978, 0.9194], ["N", 0.1448, 0.8716, 0.8094], ["Al", 0.859, 0.4351, 0.9318], ["Al", 0.7236, 0.1607, 0.9275], ["N", 0.4084, 0.7694, 0.6933], ["N", 0.8093, 0.5398, 0.5082], ["N", 0.2768, 0.2305, 0.9211], ["Al", 0.1063, 0.606, 0.9194], ["N", 0.0304, 0.04, 0.4641], ["N", 0.8629, 0.0529, 0.5982], ["Si", 0.5301, 0.7373, 0.7253], ["Si", 0.2045, 0.7652, 0.8477], ["Al", 0.4635, 0.2621, 0.5658], ["N", 0.7867, 0.6095, 0.7486], ["O", 0.5569, 0.7263, 0.9653], ["Si", 0.3172, 0.3793, 0.9373], ["Al", 0.8196, 0.3435, 0.8482], ["N", 0.269, 0.7779, 0.4649], ["N", 0.2827, 0.2773, 0.8369], ["N", 0.0416, 0.4087, 0.5225], ["Si", 0.1521, 0.8214, 0.7557], ["N", 0.8968, 0.7516, 0.5894], ["Si", 0.5623, 0.0874, 0.6683], ["Al", 0.9677, 0.8665, 0.8008], ["O", 0.5783, 0.2339, 0.6913], ["O", 0.0013, 0.879, 0.6519], ["Al", 0.6902, 0.1958, 0.4921]]}, "structure_after_r2scan": {"lattice_angstrom": [[10.88, 0.0, 0.0], [0.0, 10.88, 0.0], [0.0, 0.0, 32.309]], "sites_fractional": [["Si", 0.9788, 0.9695, 0.4183], ["Si", 0.2798, 0.269, 0.4268], ["Si", 0.0106, 0.5044, 0.4237], ["Si", 0.2297, 0.7144, 0.4169], ["Si", 0.5268, 0.0314, 0.4205], ["Si", 0.7439, 0.2321, 0.4202], ["Si", 0.494, 0.473, 0.4272], ["Si", 0.7494, 0.781, 0.4341], ["Si", 0.1312, 0.3737, 0.3803], ["Si", 0.3759, 0.1303, 0.3785], ["Si", 0.1245, 0.8652, 0.3774], ["Si", 0.3861, 0.6148, 0.3809], ["Si", 0.6299, 0.3751, 0.3793], ["Si", 0.8797, 0.1201, 0.3769], ["Si", 0.6283, 0.8771, 0.38], ["Si", 0.8656, 0.6285, 0.3848], ["Si", 0.0049, 0.2506, 0.3374], ["Si", 0.2495, 0.0001, 0.3378], ["Si", 0.9913, 0.7448, 0.3378], ["Si", 0.2534, 0.4981, 0.3376], ["Si", 0.5018, 0.2535, 0.3371], ["Si", 0.7504, 0.9991, 0.3365], ["Si", 0.5022, 0.7497, 0.3385], ["Si", 0.7509, 0.5042, 0.3383], ["Si", 0.125, 0.125, 0.2946], ["Si", 0.375, 0.375, 0.2946], ["Si", 0.125, 0.625, 0.2946], ["Si", 0.375, 0.875, 0.2946], ["Si", 0.625, 0.125, 0.2946], ["Si", 0.875, 0.375, 0.2946], ["Si", 0.625, 0.625, 0.2946], ["Si", 0.875, 0.875, 0.2946], ["Si", 0.0, 0.0, 0.2525], ["Si", 0.25, 0.25, 0.2525], ["Si", 0.0, 0.5, 0.2525], ["Si", 0.25, 0.75, 0.2525], ["Si", 0.5, 0.0, 0.2525], ["Si", 0.75, 0.25, 0.2525], ["Si", 0.5, 0.5, 0.2525], ["Si", 0.75, 0.75, 0.2525], ["Si", 0.125, 0.375, 0.2105], ["Si", 0.375, 0.125, 0.2105], ["Si", 0.125, 0.875, 0.2105], ["Si", 0.375, 0.625, 0.2105], ["Si", 0.625, 0.375, 0.2105], ["Si", 0.875, 0.125, 0.2105], ["Si", 0.625, 0.875, 0.2105], ["Si", 0.875, 0.625, 0.2105], ["Si", 0.0, 0.25, 0.1684], ["Si", 0.25, 0.0, 0.1684], ["Si", 0.0, 0.75, 0.1684], ["Si", 0.25, 0.5, 0.1684], ["Si", 0.5, 0.25, 0.1684], ["Si", 0.75, 0.0, 0.1684], ["Si", 0.5, 0.75, 0.1684], ["Si", 0.75, 0.5, 0.1684], ["Si", 0.125, 0.125, 0.1263], ["Si", 0.375, 0.375, 0.1263], ["Si", 0.125, 0.625, 0.1263], ["Si", 0.375, 0.875, 0.1263], ["Si", 0.625, 0.125, 0.1263], ["Si", 0.875, 0.375, 0.1263], ["Si", 0.625, 0.625, 0.1263], ["Si", 0.875, 0.875, 0.1263], ["Si", 0.0005, 0.0034, 0.0844], ["Si", 0.2528, 0.2474, 0.0825], ["Si", 0.9976, 0.5016, 0.0842], ["Si", 0.2484, 0.7495, 0.0851], ["Si", 0.4946, 0.0069, 0.0833], ["Si", 0.7503, 0.2488, 0.0844], ["Si", 0.4968, 0.506, 0.0835], ["Si", 0.7485, 0.7497, 0.0832], ["Si", 0.1293, 0.382, 0.0433], ["Si", 0.3744, 0.1271, 0.0353], ["Si", 0.1245, 0.8745, 0.0443], ["Si", 0.373, 0.6355, 0.0401], ["Si", 0.6202, 0.3722, 0.0443], ["Si", 0.876, 0.1272, 0.0408], ["Si", 0.622, 0.8823, 0.0435], ["Si", 0.8753, 0.6238, 0.0397], ["Si", 0.9882, 0.2755, 0.0025], ["Si", 0.2548, 0.9769, 0.9974], ["Si", 0.9946, 0.7634, 0.0002], ["Si", 0.2704, 0.4862, 0.9996], ["Si", 0.4995, 0.2696, 0.9953], ["Si", 0.7749, 0.9729, 0.0021], ["Si", 0.4756, 0.788, 0.0005], ["Si", 0.7536, 0.4814, 0.0016], ["Si", 0.5229, 0.9802, 0.5826], ["O", 0.452, 0.8127, 0.5178], ["N", 0.322, 0.2309, 0.7358], ["Al", 0.6242, 0.3708, 0.9169], ["N", 0.9099, 0.0228, 0.8151], ["N", 0.2375, 0.9339, 0.7356], ["Al", 0.8016, 0.5856, 0.5634], ["Si", 0.0237, 0.427, 0.5728], ["N", 0.2216, 0.845, 0.893], ["O", 0.0704, 0.6294, 0.6426], ["Si", 0.4631, 0.3678, 0.4976], ["O", 0.8649, 0.7402, 0.8219], ["N", 0.6408, 0.8999, 0.5588], ["N", 0.1525, 0.4317, 0.6031], ["O", 0.5058, 0.276, 0.786], ["N", 0.2806, 0.4641, 0.7656], ["N", 0.9685, 0.2902, 0.8108], ["Al", 0.3533, 0.3413, 0.794], ["N", 0.341, 0.7079, 0.829], ["Si", 0.8469, 0.3866, 0.6436], ["N", 0.2588, 0.9809, 0.5099], ["Si", 0.1358, 0.1453, 0.9282], ["O", 0.8649, 0.49, 0.8324], ["N", 0.6692, 0.7355, 0.4776], ["Al", 0.9249, 0.4458, 0.7829], ["Al", 0.3242, 0.3828, 0.7135], ["Al", 0.1824, 0.3052, 0.5167], ["Al", 0.7387, 0.1587, 0.7144], ["Al", 0.6424, 0.6538, 0.9292], ["Si", 0.5772, 0.9547, 0.7755], ["Al", 0.1203, 0.2232, 0.8319], ["Al", 0.1927, 0.1191, 0.7268], ["Si", 0.3519, 0.6051, 0.7875], ["Si", 0.9537, 0.7261, 0.6418], ["O", 0.6157, 0.6549, 0.6922], ["N", 0.7054, 0.5041, 0.9494], ["Al", 0.5575, 0.375, 0.6578], ["Si", 0.0331, 0.7793, 0.5579], ["O", 0.094, 0.15, 0.5329], ["N", 0.961, 0.9103, 0.9037], ["Al", 0.9721, 0.2212, 0.6852], ["Si", 0.7624, 0.0966, 0.6309], ["N", 0.4274, 0.0044, 0.7955], ["N", 0.802, 0.2869, 0.4649], ["N", 0.2107, 0.2131, 0.4694], ["Al", 0.9029, 0.4096, 0.4847], ["N", 0.6132, 0.6592, 0.8285], ["O", 0.247, 0.8791, 0.6552], ["Si", 0.3656, 0.2437, 0.8783], ["N", 0.7164, 0.4506, 0.6662], ["O", 0.4274, 0.4885, 0.8203], ["N", 0.4744, 0.8993, 0.8802], ["N", 0.6381, 0.6429, 0.5492], ["Si", 0.1031, 0.8698, 0.9267], ["Si", 0.9009, 0.9716, 0.4906], ["N", 0.7284, 0.2148, 0.8183], ["Al", 0.2936, 0.7683, 0.6116], ["N", 0.2166, 0.4978, 0.6886], ["Al", 0.1493, 0.674, 0.487], ["O", 0.5194, 0.6069, 0.8931], ["Al", 0.2511, 0.9906, 0.7916], ["N", 0.3387, 0.3673, 0.5363], ["N", 0.7952, 0.299, 0.905], ["O", 0.7602, 0.7573, 0.9143], ["N", 0.1247, 0.1192, 0.7821], ["N", 0.994, 0.7921, 0.7488], ["N", 0.2307, 0.6795, 0.7542], ["O", 0.7939, 0.0616, 0.5075], ["N", 0.3835, 0.378, 0.9842], ["Si", 0.742, 0.5794, 0.6958], ["Al", 0.1095, 0.978, 0.65], ["N", 0.3951, 0.3607, 0.4465], ["N", 0.8643, 0.885, 0.4462], ["Si", 0.9516, 0.0344, 0.8724], ["Al", 0.4888, 0.7462, 0.8549], ["Si", 0.3564, 0.8811, 0.4859], ["Al", 0.8102, 0.8946, 0.5726], ["Si", 0.5007, 0.0115, 0.8459], ["O", 0.445, 0.9551, 0.4538], ["N", 0.9551, 0.9092, 0.537], ["O", 0.4516, 0.4584, 0.6899], ["N", 0.2142, 0.4932, 0.947], ["Al", 0.4696, 0.1534, 0.7416], ["N", 0.5587, 0.2606, 0.5196], ["N", 0.1611, 0.0047, 0.9526], ["N", 0.7427, 0.0042, 0.9506], ["O", 0.6226, 0.0816, 0.7501], ["N", 0.1781, 0.8069, 0.5741], ["Al", 0.9342, 0.6203, 0.8575], ["N", 0.8823, 0.4533, 0.5951], ["N", 0.6191, 0.8194, 0.7556], ["Si", 0.341, 0.8954, 0.6954], ["O", 0.8024, 0.0721, 0.8793], ["Si", 0.5504, 0.5309, 0.8472], ["N", 0.8154, 0.2278, 0.6539], ["Al", 0.0063, 0.0557, 0.5689], ["N", 0.069, 0.1319, 0.8793], ["O", 0.0451, 0.2293, 0.9579], ["N", 0.5914, 0.2419, 0.9528], ["N", 0.9861, 0.3877, 0.6693], ["N", 0.4434, 0.0165, 0.6958], ["N", 0.6323, 0.1301, 0.439], ["N", 0.8893, 0.1822, 0.7362], ["Si", 0.6684, 0.5815, 0.4996], ["Si", 0.5972, 0.7796, 0.5268], ["O", 0.4171, 0.084, 0.5672], ["N", 0.3696, 0.8843, 0.9766], ["O", 0.406, 0.8854, 0.596], ["N", 0.623, 0.3959, 0.8569], ["O", 0.7132, 0.0319, 0.6788], ["N", 0.0208, 0.5332, 0.7483], ["N", 0.4583, 0.3472, 0.6126], ["Si", 0.9285, 0.6562, 0.7322], ["Si", 0.1003, 0.4824, 0.6514], ["Si", 0.5862, 0.2639, 0.8295], ["Al", 0.7197, 0.6999, 0.7899], ["Al", 0.3289, 0.4433, 0.5917], ["O", 0.4205, 0.3746, 0.9005], ["N", 0.077, 0.7381, 0.9551], ["Si", 0.9674, 0.1537, 0.7802], ["O", 0.0396, 0.6694, 0.524], ["N", 0.643, 0.9725, 0.8237], ["N", 0.8752, 0.857, 0.9855], ["Si", 0.1548, 0.0817, 0.4903], ["Al", 0.3676, 0.5961, 0.6739], ["O", 0.949, 0.5384, 0.9096], ["O", 0.3438, 0.6107, 0.6195], ["Si", 0.1714, 0.544, 0.7393], ["O", 0.1417, 0.0349, 0.5987], ["O", 0.8822, 0.3849, 0.9859], ["N", 0.6008, 0.0752, 0.6178], ["N", 0.0986, 0.1153, 0.6818], ["Al", 0.2654, 0.9667, 0.567], ["N", 0.0976, 0.6504, 0.8634], ["N", 0.4997, 0.1645, 0.8629], ["Si", 0.8282, 0.8764, 0.9344], ["N", 0.1231, 0.6104, 0.4366], ["O", 0.4731, 0.6224, 0.7575], ["N", 0.869, 0.6646, 0.6819], ["Si", 0.7598, 0.0689, 0.8298], ["N", 0.5465, 0.4985, 0.4778], ["Al", 0.3609, 0.886, 0.9202], ["N", 0.1424, 0.8619, 0.8096], ["Al", 0.8569, 0.4285, 0.9322], ["Al", 0.7215, 0.1552, 0.9287], ["N", 0.4094, 0.7559, 0.6937], ["N", 0.8075, 0.5238, 0.5099], ["N", 0.2708, 0.2246, 0.9214], ["Al", 0.1034, 0.6013, 0.9201], ["N", 0.0293, 0.0276, 0.4649], ["N", 0.8624, 0.0355, 0.5992], ["Si", 0.5297, 0.724, 0.7259], ["Si", 0.2027, 0.7574, 0.8485], ["Al", 0.4609, 0.247, 0.566], ["N", 0.7897, 0.5872, 0.7505], ["O", 0.5481, 0.7254, 0.9631], ["Si", 0.3127, 0.3731, 0.9374], ["Al", 0.8191, 0.3322, 0.8485], ["N", 0.2703, 0.7675, 0.4652], ["N", 0.278, 0.2666, 0.8368], ["N", 0.0401, 0.3933, 0.5235], ["Si", 0.15, 0.8093, 0.7564], ["N", 0.8957, 0.7349, 0.59], ["Si", 0.5602, 0.0724, 0.6688], ["Al", 0.9651, 0.8554, 0.8015], ["O", 0.5763, 0.219, 0.6913], ["O", 0.9997, 0.8617, 0.6529], ["Al", 0.6904, 0.1848, 0.4928]]}, "definitions": "The barrier for holes is the channel's valence edge less the insulator's, and that for electrons is the insulator's conduction edge less the channel's. By our own rule, the glass's valence edge passes over one filled level for every 20 anions, which in oxides usually puts it 0.2 to 0.7 eV under the highest, and with nitrogen can put it further. Its conduction edge passes over up to as many empty levels that are spread over fewer than ten atoms.", "run_times": ["r²SCAN and HSE06 on the channel's crystal in our DFT code (8 atoms): 26 s on 16 vCPUs (Intel Xeon).", "melt, quench and vibrations of the glass with PET-MAD, 6 runs (133 atoms): 2,702 to 4,675 s each on 4 vCPUs (AMD EPYC).", "r²SCAN relaxation of the glass in our DFT code, 6 runs (133 atoms): 99 to 335 s each on 16 vCPUs (AMD EPYC, Intel Xeon).", "levels of the glass in our DFT code, once with HSE06 and twice with dielectric-dependent PBE0, 6 runs (133 atoms): 157 to 650 s each on 16 vCPUs (AMD EPYC, Intel Xeon).", "melt and quench of the insulator on the channel with PET-MAD, 10 runs (256 atoms): 1,063 to 1,541 s each on 16 vCPUs (AMD EPYC, Intel Xeon).", "r²SCAN relaxation of the stack in our DFT code, 10 runs (256 atoms): 133 to 268 s each on 16 vCPUs (Intel Xeon)."]}